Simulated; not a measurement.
{"formula": "RbNpIrO6", "space_group": "Imma", "property": "effective masses", "method": {"name": "r²SCAN without spin–orbit coupling or phonons, as the bare bands' conductivity masses, averaged over each edge's carriers at 300 K", "program": "The DFT code and BoltzTraP2 26.3.1", "known_error": "Our tests don't cover masses that fail their checks, or that are from a gap under 0.1 eV."}, "notes": ["Carrier masses, by BoltzTraP2 on the DFT code's bands in r²SCAN without spin–orbit coupling, whose gap is 0.07 eV. They are averaged over the carriers in all of a band edge's valleys at 300 K, with one relaxation time, and over magnetic domains. Below, k is in the reciprocal axes of the conventional cell. The figures in these notes are only a guide, and aren't given as values.", "In reality an actinide's 5f bands are much changed by spin–orbit coupling and by correlation, which are left out, so the figures for any edge that is made of them are only a rough guide.", "The remaining notes are on the crystal's structure and ground state.", "A partly filled 5f shell has several states in r²SCAN, and a calculation can end in one that is up to 0.1 eV per atom above the lowest, with another gap and another ranking of the magnetic orders.", "The ground state's moments on neptunium are the spins alone, without the orbital moments that spin–orbit coupling brings. The real moments on neptunium, and their order, may be quite different, or they may vanish.", "r²SCAN puts the filled 5f levels of neptunium too high and the empty ones too low, so the real gap may be much wider than r²SCAN's, as it was by 1.5 to 2 eV in our tests of three dioxides.", "The magnetic orders were compared without spin–orbit coupling, which is strong on Ir, and can change which is lowest.", "r²SCAN can choose the wrong magnetic order, or give one to a crystal that really has none."], "caution": "Some of these results are doubtful; see the notes after them.", "values": {"electron_mass_mₑ": null, "hole_mass_mₑ": null}, "structure": {"cell": {"a": 7.16, "b": 7.767, "c": 10.546}, "sites": [["Rb", "4e", 0, 0.25, 0.6168], ["Np", "4a", 0, 0, 0], ["Ir", "4c", 0.25, 0.25, 0.25], ["O", "4e", 0, 0.25, 0.2964], ["O", "4e", 0, 0.25, 0.9232], ["O", "16j", 0.2059, 0.0689, 0.1236]], "relaxed_in": "r²SCAN", "starting_structure": "a calculated one from the Alexandria database"}, "ground_state": {"method": "r²SCAN", "program": "dft", "energy_above_hull_meV_per_atom": 58, "magnetic_order": "antiferromagnetic"}, "notes_on_the_results": {"notes": ["Electrons, whose edge lies at a point near k = (0, 0.33, 0.05): 0.50 mₑ along a, 4.20 along b and 4.39 along c, with a harmonic mean of 1.21. Their density-of-states mass, with all bands and valleys, is 3.94 mₑ. At the edge's own wavevector, the next band of its spin lies 0.88 eV higher. Among the states within 0.1 eV of the edge, that vertical distance falls to about 0.02 eV.", "Holes, whose edge lies at a point near k = (0.23, 0.01, 0.36): 1.16 mₑ along b, 2.86 along a and 3.41 along c, with a harmonic mean of 1.99. Their density-of-states mass, with all bands and valleys, is 3.52 mₑ. At the edge's own wavevector, the next band of its spin lies 0.30 eV lower. Among the states within 0.1 eV of the edge, that vertical distance falls to about 0.11 eV.", "With a gap under 0.1 eV the masses are unsure, since a slight error in the levels could close it, or change a light mass greatly."]}, "run_times": {"this_property": ["r²SCAN single point with band energies, 6 runs (18 atoms, 144 k-points, spin-polarised): from 2.4 min (bands at 2 k-points) to 4.7 min (bands at 320 k-points) on 16 vCPUs (Intel Xeon), summing to 19 min.", "BoltzTraP2, band interpolation and Boltzmann transport (18 atoms, 12 bands, 636 irreducible k-points): 13 s on 4 vCPUs (Intel Xeon).", "Together these used 5.1 vCPU-hours."]}}